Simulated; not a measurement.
{"formula": "Tm6FeSb2", "space_group": "P-62m", "property": "plasma frequency and Fermi velocity", "method": {"name": "r²SCAN+rVV10", "program": "Our DFT code and BoltzTraP2 26.3.1", "known_error": "In our tests on 28 metals, its plasma frequencies missed the measured ones by 13% in the median and were mostly too high, most of all in the magnets Fe and FeSn, at 1.7 and 2.6 times the measured."}, "notes": ["BoltzTraP2 interpolated the bands from 90 irreducible k-points. The sums over the Fermi surface are at 300 K, without spin–orbit coupling. The plasma frequency is Drude's, unscreened. All electrons are taken to have one mean free path λ, which isn't calculated. Correlations that make electrons heavier are left out.", "These are the figures of the magnetic order that is given, and can change much with that order.", "The remaining notes are on the crystal's structure and ground state.", "Tm is calculated as trivalent, with its 4f electrons held in the core, so their moment and levels are left out. Its PAW file is pslibrary's, regenerated with an added f projector that was set by agreement with VASP.", "The ground state's values with spin–orbit coupling are our DFT code's without it, plus the changes that VASP finds in r²SCAN, since our DFT code can't add it with our PAW files that hold 4f electrons in the core.", "r²SCAN+rVV10 can give a metal moments that are too large, or that the real one lacks, and can choose the wrong order."], "values": {"plasma_frequency_eV": 2.03, "rms_fermi_velocity_1e5_m_per_s": 2.61, "resistivity_times_mean_free_path_1e-16_ohm_m2": 33.4, "lowest_plasma_frequency_eV": 1.89, "highest_plasma_frequency_eV": 2.29, "resistivity_times_mean_free_path_along_best_axis_1e-16_ohm_m2": 26.6, "resistivity_times_mean_free_path_along_worst_axis_1e-16_ohm_m2": 38.3, "spin_polarisation_of_current_percent": 40}, "structure": {"cell": {"a": 8.023, "c": 4.097}, "sites": [["Tm", "3f", 0.3967, 0, 0], ["Tm", "3g", 0.763, 0, 0.5], ["Fe", "1a", 0, 0, 0], ["Sb", "2d", "1/3", "2/3", 0.5]], "relaxed_in": "r²SCAN+rVV10", "starting_structure": "a measured one from the Crystallography Open Database"}, "ground_state": {"method": "r²SCAN+rVV10", "program": "our DFT code", "energy_above_hull_meV_per_atom": 0, "magnetic_order_without_4f_moments": "ferromagnetic"}, "notes_on_the_results": {"notes": ["The plasma frequency is 1.89 eV in the ab plane and 2.29 along c, with a root mean square of 2.03.", "The resistivity times λ is 38.3 × 10⁻¹⁶ Ω m² in the ab plane and 26.6 along c, with a harmonic mean of 33.4.", "The mean plasma frequency is 1.70 eV for the majority spin and 1.11 eV for the minority spin, which add in squares. In these sums the two spins have 0.48 and 0.11 states per eV and atom, with root-mean-square velocities of 2.42 and 3.29 × 10⁵ m/s. With one relaxation time, the current's spin polarisation is 40%, in favour of the majority spin."]}, "run_times": {"this_property": ["Our DFT code, r²SCAN+rVV10 single point with band energies, 3 runs (9 atoms, 576 k-points, spin-polarised): from 44 s (bands at 42 k-points) to 60 s (bands at 320 k-points) on 16 vCPUs (AMD EPYC), summing to 2.7 min.", "BoltzTraP2, band interpolation and Boltzmann transport, 2 runs (9 atoms, 14 bands): 4 s (42 irreducible k-points) and 4 s (90 irreducible k-points) on 4 vCPUs (AMD EPYC).", "Together these used 44 vCPU-minutes."]}}